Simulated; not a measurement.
{"formula": "GeSb4S7", "space_group": "P2_1/m", "property": "point defect", "of": {"defect": "Te on Sb's site", "site": ["Sb", "2e", 0.4245, 0.25, 0.8759]}, "method": {"name": "r²SCAN+rVV10 supercell at one k-point, searched from several starting structures in PBEsol, corrected for its size, and set against HSE06's band edges", "program": "VASP 6.6.1, with our DFT code for the band edges and the permittivity, and pydefect 0.10.1 for the correction", "known_error": "Twenty donors' levels were 0.15 eV from measured ones on average, but the seven deeper than 0.1 eV were 0.4 off and the worst 1.4; formation energies were 0.5 eV off for Schottky and Frenkel pairs, nearly all in halides, and a like calculation of neutral oxygen vacancies was 0.8 eV off."}, "notes": ["Charges from +1 to −1 were calculated, in a supercell of 72 atoms whose images lie 11.3 Å apart. There, at one mean-value k-point, away from Γ, VASP relaxed 13 defect structures with PBEsol, and then, with r²SCAN+rVV10, the best at each charge that the defect held. A relaxation stops, often at its first step in the second functional, once it is predicted to gain under 4 meV more in the first or 8 meV in the second, and that gain is counted. One that runs out of steps may have up to 50 meV left. The size correction (after Kumagai and Oba) uses a static permittivity of 11 to 90 by axis. Of three sites it is on the one that is lowest at a charge of +1, by 0.02 and 0.17 eV in PBEsol. Its other charges were started only there, and on another site its levels may differ. Of the four sites that Sb has, only three were calculated.", "Only the nearest neighbours are listed, so longer bonds may be left out.", "The remaining notes are on the crystal's structure and ground state.", "The gap in r²SCAN+rVV10 is typically 20 to 30% too narrow, by our tests."], "caution": "The crystal's structure or ground state is in some doubt; see the notes after the results.", "values": {"host_band_gap_eV": 1.63, "stable_charges": [1, -1], "transition_levels": [{"charges": "+1/-1", "above_valence_band_eV": 1.21, "below_conduction_band_eV": 0.42}], "formation_energy_with_fermi_level_at_valence_band_top_eV": {"+1": 0.48, "0": 1.87, "-1": 2.91}, "formation_energy_with_fermi_level_in_mid_gap_eV": 1.3, "growth_for_these_energies": {"favours_the_defect": "most", "chemical_potentials_from_elements_at_0_K_eV": {"Te": -0.22, "Sb": 0.0}, "in_equilibrium_with": ["the phases into which the crystal would decompose, in its place", "elemental Sb", "solid Sb₈Te₉"]}, "capture_of_a_carrier": {"charge_before": -1, "captures": "hole", "zero_phonon_line_eV": 1.04, "relaxation_energy_eV": 0.72, "mean_phonon_energy_meV": 12, "huang_rhys_factor": 59.3, "classical_barrier_to_nonradiative_capture_eV": 0.04, "emission_peak_if_radiative_eV": null, "emission_width_at_300_K_eV": null}}, "structure": {"cell": {"a": 11.343, "b": 3.814, "c": 13.97, "beta": 104.97}, "sites": [["Ge", "2e", 0.1377, 0.25, 0.2924], ["Sb", "2e", 0.4245, 0.25, 0.8759], ["Sb", "2e", 0.555, 0.25, 0.613], ["Sb", "2e", 0.8378, 0.25, 0.0272], ["Sb", "2e", 0.8479, 0.25, 0.4515], ["S", "2e", 0.0099, 0.25, 0.6088], ["S", "2e", 0.026, 0.25, 0.8923], ["S", "2e", 0.261, 0.25, 0.4617], ["S", "2e", 0.3926, 0.25, 0.0434], ["S", "2e", 0.5409, 0.25, 0.3172], ["S", "2e", 0.7386, 0.25, 0.7524], ["S", "2e", 0.7467, 0.25, 0.1744]], "relaxed_in": "r²SCAN+rVV10", "starting_structure": "a guess, made by putting other elements into another crystal's structure, and relaxing or resizing it with learned potentials"}, "ground_state": {"method": "r²SCAN+rVV10", "program": "our DFT code", "energy_above_hull_meV_per_atom": 25, "magnetic_order": "none"}, "notes_on_the_results": {"notes": ["Aligned by the mean electrostatic potential, HSE06's valence-band top lies 0.25 eV below r²SCAN+rVV10's, and its conduction-band bottom 0.16 eV above r²SCAN+rVV10's, whose gap is 1.22 eV with the supercell's settings. These values leave out spin–orbit coupling, which narrows the ground state's gap by 0.03 eV. Unless it is said below, a deep level stays put while those edges move, so its depth changes by that edge's shift.", "The level (+1/−1) takes more than one electron at once (negative U), and there the charge 0 lies 0.17 eV higher.", "At a charge of +1, it has 5 S at 2.38 to 2.81 Å, where Sb had 5 S at 2.46 to 2.83 Å. At a charge of −1, it has 3 S at 2.41 to 2.84 Å, where Sb had 5 S at 2.46 to 2.83 Å (of which 2 S are now 3.20 to 3.30 Å away), and lies 0.6 Å off the site, and one S atom has moved 0.8 Å away from the defect's site.", "These energies put the crystal 25 meV per atom above its competing phases of other formulas, which is within the functional's error, so it is taken as level with them, which narrows the chemical potentials' range or fixes them.", "At a charge of −1 the defect can capture a hole from the valence-band top, which frees 1.04 eV. The atoms then move, by 14.0 amu^½ Å in mass-weighted distance, and give 0.72 eV to phonons, so the emission peaks at 0.32 eV. Of that relaxation, 0.10 eV is the correction for the cell's size, mostly for the ions' polarisation beyond it. The motion and its forces are only those within the cell. By the forces that set off that motion, the phonons' mean energy is 12 meV, and so the Huang–Rhys factor is 59. That makes the band 0.22 eV wide at half its height in the cold, and 0.46 eV at 300 K. The two states' parabolas cross 0.04 eV up, which is the classical barrier to capture without light. Any error in HSE06's gap passes into these energies. This capture is at the level (0/−1), 1.04 eV above the valence-band top and 0.59 eV below the conduction-band bottom. That isn't among the levels above, since the state at a charge of 0 misses being stable by 0.17 eV where it comes nearest. In that state, with one unpaired electron and 74% of the atoms' spin on one Te and one S, it has 5 S at 2.56 to 2.83 Å, where Sb had 5 S at 2.46 to 2.83 Å. Stiff modes rule the phonons' mean energy, so the Huang–Rhys factor is a lower bound. By these energies so much of what the capture frees goes to phonons that it would hardly give light, so its peak and width are only for information. In our tests in GaN, this method's emission peaks were 0.15 to 0.9 eV too low.", "The remaining notes are on the crystal's structure and ground state.", "Learned potentials relaxed some other structures of this formula and put them higher, and DFT didn't calculate them, so one may still be lower."]}, "run_times": {"this_property": ["Our DFT code, r²SCAN single point (24 atoms, 18 k-points): 16 s on 4 vCPUs (AMD EPYC).", "Our DFT code, r²SCAN single point (24 atoms, 72 k-points): 10 s on 16 vCPUs (AMD EPYC).", "Our DFT code, r²SCAN single point with band energies, 3 runs (24 atoms): from 12 s (42 k-points, bands at 4 k-points) to 15 s (18 k-points, bands at 26 k-points) on 16 vCPUs (AMD EPYC), summing to 42 s.", "Our DFT code, HSE06 single point with band energies (24 atoms, 30 k-points, bands at 4 k-points): 5.1 min on 32 vCPUs (AMD EPYC).", "Our DFT code, r²SCAN DFPT Γ-point phonons, permittivity and Born charges with their ground state (24 atoms, 42 k-points, further k-points of its own for the field's response): 3.6 min on 16 vCPUs (AMD EPYC).", "Our DFT code, r²SCAN DFPT Γ-point phonons with their ground state (24 atoms, 160 k-points): 11 min on 16 vCPUs (AMD EPYC).", "pydefect, finite-size charge corrections, 13 runs: 2 to 4 s each on 4 vCPUs (Intel Xeon), summing to 34 s.", "Its runs, timed or not, include those on the perfect crystal, and any on an element, but not those behind its hull of competing phases."]}}